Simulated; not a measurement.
{"formula": "CsTl2NpBr8", "space_group": "P2/m", "property": "Mössbauer parameters", "of": {"nucleus": "237Np"}, "method": {"name": "r²SCAN", "program": "dft", "known_error": "In our tests its isomer shifts missed 6 measured ones by 6 mm/s on average, of a range of 92."}, "notes": ["The parameters are for atoms at rest. They are calculated with harder PAW data than usual. Velocities are for the γ ray of 59.54 keV. They are calculated without the U, on the structure and in the magnetic order that r²SCAN+U gave. The coupling is eQVzz, for the ground level's tabulated quadrupole moment Q of +3886 mb (Stone, IAEA, INDC(NDS)-0833, 2021).", "The isomer shift is against NpAl₂, from the density at the nucleus by a straight line that is fitted to the measured shifts of 6 sites. So few sites, of which only one is in a metal, make the known error itself unsure. The one of Np(VI) was missed by 16 mm/s when it was left out of the fit. We haven't compared this nucleus's calculated couplings with measured ones.", "Spin–orbit coupling is left out, which can move the gradients at and beside Tl and Np. In our tests it moved some heavy elements' by next to nothing, and Bi's in Bi₂Se₃ by over half.", "The gradients are those of the magnetic state, whose order, uneven filling of the orbitals or slight distortion can give a site a gradient or an asymmetry that the structure's symmetry forbids.", "The remaining notes are on the crystal's structure and ground state.", "The ground state's moments on neptunium are the spins alone, without the orbital moments that spin–orbit coupling brings. The real moments on neptunium, and their order, may be quite different, or they may vanish.", "r²SCAN+U can choose the wrong magnetic order, or give one to a crystal that really has none."], "caution": "The crystal's structure or ground state is in some doubt; see the notes after the results.", "structure": {"cell": {"a": 7.021, "b": 9.893, "c": 7.151, "beta": 91.96}, "sites": [["Cs", "1a", 0, 0, 0], ["Tl", "2l", 0.5, 0.242, 0.5], ["Np", "1b", 0, 0.5, 0], ["Br", "2m", 0.4379, 0, 0.2544], ["Br", "2n", 0.3316, 0.5, 0.2266], ["Br", "4o", 0.1419, 0.3025, 0.7678]], "relaxed_in": "r²SCAN+U (U = 1 eV on Np)", "starting_structure": "a calculated one from the Alexandria database"}, "values": {"sites": {"Np": {"isomer_shift_mm_per_s": -2, "quadrupole_coupling_mm_per_s": null}}}, "ground_state": {"method": "r²SCAN+U", "program": "dft", "energy_above_hull_meV_per_atom": 126, "magnetic_order": "ferromagnetic", "kind_of_order_is_decided_in_this_method": false}, "notes_on_the_results": {"notes": ["At Np the calculation gives a quadrupole coupling eQVzz of −12.16 mm/s, from Vzz = −6.22 along c and η = 0.62, with Vzz in 10²¹ V/m².", "No quadrupole coupling is given as a value, since the f shell may be partly filled, and this calculation can't be relied on for which of its orbitals are filled.", "No hyperfine field is given, since at Np it usually comes mostly from the 5f electrons' orbital moment, which needs spin–orbit coupling.", "The remaining notes are on the crystal's structure and ground state.", "The magnetic order is undecided, since the lowest states are too close to rank with confidence.", "The magnetic order is in doubt, since the runs that ranked the orders may have filled the orbitals differently.", "The electrons with a U may settle in several states, and this is the lowest that a search found in this cell.", "The crystal comes out as a metal with its U, which suits insulators: a U favours moments, and an order of charges or orbitals that would open a gap can be missed.", "Spin–orbit coupling takes the ground state's density of states at the Fermi level from 0.17 to 0.23 per eV per atom."]}, "run_times": {"this_property": ["r²SCAN single point (12 atoms, 24 k-points, spin-polarised): 31 s on 4 vCPUs (AMD EPYC).", "r²SCAN single point (12 atoms, 200 k-points, spin-polarised): 98 s on 16 vCPUs (Intel Xeon).", "r²SCAN single point with electric field gradients, 2 runs (12 atoms, spin-polarised, 800 eV cutoff): 4.8 min (200 k-points) and 16 min (392 k-points) on 16 vCPUs (Intel Xeon).", "Together these used 6.0 vCPU-hours."]}}